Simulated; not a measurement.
{"formula": "Sr3CaMn2O5S2", "space_group": "I-4m2", "property": "lattice thermal conductivity", "of": {"temperature_K": 300}, "method": {"name": "the phonons' Boltzmann equation with three-phonon, four-phonon and isotope scattering but none by spins, and wave-like tunnelling between branches, on forces from r²SCAN", "program": "The DFT code, phono3py 4.13 and FourPhonon 1.3, with our own scripts for the force constants", "known_error": "In our test of r²SCAN near 300 K on 44 crystals that are bonded in three dimensions, it lay typically 13% above single crystals' measured values and 50% above polycrystals', and one in ten was off by a factor of 2. None of those was a metal or a magnet, or held hydrogen."}, "notes": ["The crystal is taken as perfectly ordered, and any mixing of its elements on one kind of site, as in a solid solution, would usually lower the conductivity, and greatly if their masses differ widely.", "The conductivity is a mean over directions, for the perfect lattice as it is at 0 K, whether or not that survives to this temperature.", "The force constants were fitted to the forces in 54 randomly displaced supercells, with Born charges found by perturbation theory with PBEsol+U, on the crystal as relaxed in that, with a U of 3.9 eV on Mn.", "The strongest bonds set the cubic forces' share, which says little of a loosely held atom.", "The carriers' medians are weighted by the heat that each mode carries, and that of the free path needn't be the product of the other two. These medians follow whichever modes still carry the heat, so more scattering can raise them.", "The carriers' speed along a direction is only its part that way, and the figures that name no direction are of the mean.", "Branches are counted from the lowest at each wavevector.", "The phonons' mesh has 726 wavevectors, and a listed mode's share of the heat is that of all its equivalent wavevectors together. The modes nearest Γ also stand for the longer waves that the mesh misses, so their shares, and those of the lowest frequencies, depend on the mesh.", "Tunnelling between branches is in the conductivity, and is left out of the shares of the heat and of the medians.", "An element's sites are numbered in the order in which the structure lists them.", "The heat capacity and the diffusivity too are the vibrations' alone.", "Wavevectors q are in the reciprocal axes of the conventional cell.", "The remaining notes are on the crystal's structure and ground state.", "r²SCAN can choose the wrong magnetic order, or give one to a crystal that really has none."], "caution": "The crystal's structure or ground state is in some doubt; see the notes after the results.", "values": {"conductivity_W_per_m_K": 4.1, "conductivity_by_axis_W_per_m_K": {"a": 5.2, "b": 5.2, "c": 1.8}, "isotopically_pure_conductivity_W_per_m_K": 4.1, "conductivity_in_100_nm_grains_W_per_m_K": 3.0, "conductivity_by_axis_within_one_100_nm_grain_W_per_m_K": {"a": 4.0, "b": 4.0, "c": 0.92}, "frequency_below_which_heat_is_carried_in_100_nm_grains_cm-1": {"50%": 95, "90%": 302}, "percent_of_heat_by_the_lowest_three_branches_in_100_nm_grains": 42, "lattice_thermal_diffusivity_mm2_per_s": 1.9, "isochoric_heat_capacity_MJ_per_m3_K": 2.14, "heat_carriers": {"median_free_path_nm": 20, "median_speed_km_per_s": 3.1, "median_lifetime_ps": 6.6, "percent_of_heat_capacity_that_carries_half_the_heat": 0.95}, "heat_carriers_along_the_best_direction": {"median_speed_km_per_s": 2.3, "median_lifetime_ps": 5.2, "percent_of_heat_capacity_that_carries_half_the_heat": 1.0}, "heat_carriers_along_the_worst_direction": {"median_speed_km_per_s": 2.6, "median_lifetime_ps": 34, "percent_of_heat_capacity_that_carries_half_the_heat": 0.05}, "frequency_below_which_heat_is_carried_cm-1": {"50%": 66, "90%": 272}, "percent_of_heat_by_frequency_cm-1": {"0 to 50": 31, "50 to 100": 34, "100 to 150": 13, "150 to 200": 4, "200 to 250": 6, "250 to 300": 5, "300 to 350": 4, "over 350": 3}, "percent_of_heat_by_branch": {"1": 16, "2": 17, "3": 24, "4": 5, "5": 4, "6": 2, "7 to 39": 33}, "modes_that_carry_the_most_heat": [{"branch": 3, "at": "q = (1/11, 0, 1/3)", "equivalent_wavevectors": 8, "frequency_cm-1": 52, "speed_km_per_s": 5.8, "lifetime_ps": 16, "percent_of_heat": 5.9}, {"branch": 3, "at": "q = (0, 0, 1/3)", "equivalent_wavevectors": 2, "frequency_cm-1": 21, "speed_km_per_s": 5.5, "lifetime_ps": 150, "percent_of_heat": 5.0}, {"branch": 3, "at": "q = (1/11, 0, 0)", "equivalent_wavevectors": 4, "frequency_cm-1": 51, "speed_km_per_s": 6.1, "lifetime_ps": 21, "percent_of_heat": 5.0}, {"branch": 1, "at": "q = (1/11, 0, 1/3)", "equivalent_wavevectors": 8, "frequency_cm-1": 27, "speed_km_per_s": 3.4, "lifetime_ps": 33, "percent_of_heat": 4.0}, {"branch": 2, "at": "q = (1/11, 0, 2/3)", "equivalent_wavevectors": 8, "frequency_cm-1": 37, "speed_km_per_s": 3.0, "lifetime_ps": 35, "percent_of_heat": 2.5}, {"branch": 2, "at": "q = (1/11, 1/11, 1/3)", "equivalent_wavevectors": 8, "frequency_cm-1": 41, "speed_km_per_s": 3.3, "lifetime_ps": 26, "percent_of_heat": 2.5}, {"branch": 2, "at": "q = (1/11, 0, 1/3)", "equivalent_wavevectors": 8, "frequency_cm-1": 31, "speed_km_per_s": 3.4, "lifetime_ps": 17, "percent_of_heat": 2.1}, {"branch": 1, "at": "q = (1/11, 0, 0)", "equivalent_wavevectors": 4, "frequency_cm-1": 22, "speed_km_per_s": 3.4, "lifetime_ps": 27, "percent_of_heat": 2.0}], "heat_capacity_weighted_anharmonic_linewidth_percent_of_frequency": 2.7, "cubic_forces_at_classical_thermal_displacements_percent_of_harmonic": 16, "four_phonon_percent_of_heat_carrying_phonons_scattering": 10, "tunnelling_percent_of_conductivity": 8}, "structure": {"cell": {"a": 3.836, "c": 29.245}, "sites": [["Sr", "2a", 0, 0, 0], ["Sr", "4e", 0, 0, 0.1315], ["Ca", "2c", 0, 0.5, 0.25], ["Mn", "4e", 0, 0, 0.4326], ["O", "2b", 0, 0, 0.5], ["O", "4f", 0, 0.5, 0.0751], ["O", "4f", 0, 0.5, 0.575], ["S", "4e", 0, 0, 0.3148]], "relaxed_in": "r²SCAN", "starting_structure": "a calculated one from the Alexandria database"}, "ground_state": {"method": "r²SCAN", "program": "dft", "energy_above_hull_meV_per_atom": 92, "magnetic_order": "antiferromagnetic"}, "notes_on_the_results": {"notes": ["The forces are those of the antiferromagnetic state that was calculated, at 0 K. Its spins then have less symmetry than the crystal, so the fit averages the force constants over their domains, and misses the harmonic forces by 1.2%. Heat that the spins carry is left out, and so is their scattering of phonons. That scattering would lower the lattice's part, above all where the spins are disordered. In our test at 300 K, MnF₂, MnO and MnTe, and NiO and Fe₂O₃ with a U, came out at 0.7 to 1.4 times their measured conductivities, but Cr₂O₃ at 3.4 times.", "The conductivity would be 12% higher without four-phonon scattering, and 2% lower in the relaxation-time approximation.", "Our own correction for the longest sound waves, which phono3py's mesh samples poorly, gives 10% of the conductivity.", "The grains' walls are taken to scatter every phonon. The conductivity in grains includes 0.34 W/(m K) of tunnelling, which was calculated again with the walls' scattering added to the modes' widths. The values by axis within one grain include tunnelling.", "Tunnelling isn't calculated again for the mean values without four-phonon scattering and with one isotope of each element, but is held at 0.34 W/(m K).", "By the fitted force constants, the lowest optical mode at Γ is 53 cm⁻¹, moving the atoms mostly perpendicular to c, with 39% of its kinetic energy on Sr (39% on Sr2), 27% on S and 16% on Ca; and the lowest mode of the waves that double the cell, at the zone-boundary point q = (0, 0, 1), is 14 cm⁻¹, moving the atoms mostly perpendicular to c, with 48% of its kinetic energy on Sr (31% on Sr2 and 17% on Sr1), 21% on Mn, 15% on O and 12% on S. Under 40 cm⁻¹ the fit can be off by tens of cm⁻¹, and can hide a weak instability. A mode can be low because its atoms are heavy, so these shares needn't show which atom is held most loosely.", "A separate calculation of its harmonic spectrum, by frozen waves, found no imaginary mode at its own wavevectors.", "The remaining notes are on the crystal's structure and ground state.", "Against the structure on which the magnetic orders were first compared, the lowest one's relaxation strains the crystal by up to 2.5%.", "Without a U, the gap in r²SCAN of a compound with moments on an open d shell can be several times too narrow."]}, "run_times": {"this_property": ["Drawing of randomly displaced supercells: 2 s on 4 vCPUs (AMD EPYC).", "r²SCAN single point, 58 runs (spin-polarised): from 17 s (78 atoms, 3 k-points) to 7.0 min (130 atoms, 2×2×2 k-mesh) on 16 vCPUs, summing to 75 min.", "PBEsol+U single point, 2 runs (26 atoms, 36 k-points, spin-polarised): 49 to 64 s each on 4 vCPUs (Intel Xeon).", "PBEsol+U single point (26 atoms, 100 k-points, spin-polarised): 25 s on 16 vCPUs (Intel Xeon).", "PBEsol+U search for the lowest filling of the orbitals (26 atoms, 9 k-points, spin-polarised, light settings): 2.1 min on 4 vCPUs (Intel Xeon).", "PBEsol+U relaxation (26 atoms, 36 k-points, spin-polarised, 6 steps): 17 s on 16 vCPUs (AMD EPYC).", "PBEsol+U single point with band energies, 2 runs (26 atoms, 100 k-points, spin-polarised): 19 s (bands at 4 k-points) and 65 s (bands at 43 k-points) on 16 vCPUs.", "PBEsol+U DFPT permittivity and Born charges with their ground state (26 atoms, 60 k-points, further k-points of its own for the field's response, spin-polarised): 2.0 min on 16 vCPUs (AMD EPYC).", "phono3py and FourPhonon, phonon Boltzmann transport with three-phonon scattering and randomly sampled four-phonon processes, after a fit of force constants to given forces (13 atoms, 726 three-phonon q-points): 5.2 min on 16 vCPUs (Intel Xeon).", "Together these used 23 vCPU-hours."]}}